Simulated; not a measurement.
{"formula": "AgInSe2", "space_group": "Pna2_1", "property": "relaxed structure and formation energy", "method": {"name": "r²SCAN+rVV10", "program": "dft", "known_error": "On compounds with a large volume per atom in our tests, it missed measured formation enthalpies by 0.06 eV per atom and volumes by 1.7% on average. Its competing phases and elements may have used any of our builds. Put on one zero, their energies agreed within 0.13 meV per atom in nine of ten, but about one magnetic run in fifty ended in another state."}, "notes": ["A learned potential took the relaxation's first steps, and DFT finished it. No distortion of lower symmetry was looked for, except any that an order of spins or orbitals brings, so the crystal may be unstable against one.", "The hull is built from a list of measured and predicted phases of these elements, in the same method. Most of those were relaxed by a learned potential and then loosely by DFT, which in a few left the potential's cell as it was.", "In our tests the cohesive energies of 22 transition metals missed by 0.4 eV per atom on average, and a compound carries its elements' errors in proportion.", "A label such as Se1 counts that element's sites, in the structure's order.", "The formation energy is relative to fcc Ag, fcc In and trigonal Se.", "The relaxed crystal is itself among the listed phases, one from the Materials Project.", "r²SCAN+rVV10 puts Cu's and Ag's filled d levels too high, so such a compound's gap is typically 0.6 to 1.1 eV too narrow, and can close."], "caution": "Some of these results are doubtful; see the notes after them.", "values": {"formation_energy_eV_per_atom": -0.496, "energy_above_hull_meV_per_atom": 0, "cohesive_energy_eV_per_atom": 3.3, "band_gap_eV": 0.49, "gap_is_direct": true, "least_direct_gap_eV": 0.49, "density_g_per_cm3": 5.72, "volume_Å3_per_atom": 27.63, "magnetic_order": "none", "dimensions_of_bonding": 3, "is_polar": true, "nearest_neighbours_Å": {"In–Se": 2.59, "Ag–Se": 2.63}, "neighbours": {"Ag": "4 Se (2 at 2.63 and 2 at 2.65 Å) [AgSe₄ tetrahedron]", "In": "4 Se (1 at 2.59 and 3 at 2.60 Å) [InSe₄ tetrahedron]", "Se1": "2 In at 2.59 and 2.60 Å and 2 Ag at 2.63 and 2.65 Å", "Se2": "2 In at 2.60 Å and 2 Ag at 2.63 and 2.65 Å"}, "lowest_mixture_of_other_formulas": [{"formula": "AgIn3Se5", "space_group": "P1", "share_of_atoms": 0.75, "formation_energy_eV_per_atom": -0.6, "structure_is_by_analogy": true}, {"formula": "Ag2Se", "space_group": "P2_12_12_1", "share_of_atoms": 0.25, "formation_energy_eV_per_atom": -0.125, "structure_is_from": "the Materials Project"}], "energy_above_that_mixture_meV_per_atom": -15}, "measured": ["Measured on AgInSe2 (chalcopyrite, I-42d): band gap 1.2 eV (298 K).", "Measured on AgInSe2 (chalcopyrite, I-42d): band gap 1.24 eV (300 K).", "Measured on AgInSe2 (I-42d): band gap 1.18 eV.", "Measured on AgInSe2 (chalcopyrite, I-42d): band gap 1.24 eV (direct).", "Measured on AgInSe2 (chalcopyrite, I-42d): band gap 1.2 eV (direct).", "Measured on AgInSe2 (I-42d): band gap 1.2 eV (powder, optical band gap).", "Measured on AgInSe2 (I-42d): cohesive energy 3.122 eV per atom (mass spectrometry).", "Measured on AgInSe2 (I-42d): cohesive energy 3.122 eV per atom (heat of atomization).", "Measured on AgInSe2 (chalcopyrite, I-42d): density 5.81 g/cm³ (X-ray).", "Measured on AgInSe2 (I-42d): formation enthalpy -241.8 kJ/mol, or -0.6265 eV/atom.", "Measured on AgInSe2 (I-42d): formation enthalpy -241.8 kJ/mol.", "Measured on InAgSe2 (I-42d): volume 27.27 Å³/atom (diffraction)."], "structure": {"cell": {"a": 7.324, "b": 8.603, "c": 7.016}, "sites": [["Ag", "4a", 0.092, 0.1224, 0], ["In", "4a", 0.0772, 0.6256, 0.0053], ["Se", "4a", 0.072, 0.626, 0.6342], ["Se", "4a", 0.0867, 0.1253, 0.6249]], "relaxed_in": "r²SCAN+rVV10", "before_relaxation": {"source": "a calculated one from the Open Quantum Materials Database", "space_group": "Pna2_1", "cell": {"a": 7.451, "b": 8.702, "c": 7.107}, "sites": [["Ag", "4a", 0.0874, 0.1256, 0], ["In", "4a", 0.0768, 0.6263, 0.0042], ["Se", "4a", 0.0774, 0.6244, 0.6321], ["Se", "4a", 0.0879, 0.1243, 0.6245]]}}, "notes_on_the_results": {"notes": ["With a gap as narrow as this crystal's, r²SCAN+rVV10 can put the wrong valley lowest, as it does in Ge.", "Through its 4 Se, Ag shares corners with 4 Ag (Ag–Se–Ag 108 to 109°) and 8 In. Through its 4 Se, In shares corners with 8 Ag and 4 In (In–Se–In 109 to 111°).", "Another structure of this formula, a measured one (COD 1509409) in space group I-42d, lies 3 meV per atom below the crystal, which counts as a tie, and has nearly the same volume.", "No moments survive from a start with parallel spins.", "The band gap is direct, at Γ."]}, "run_times": {"relaxation_and_ground_state": ["The learned potential PET-MAD, first guess at the structure, which DFT may not use (16 atoms): 9 s on 4 vCPUs (AMD EPYC).", "r²SCAN+rVV10 single point (16 atoms, 24 k-points, spin-polarised): 39 s on 4 vCPUs (AMD EPYC).", "r²SCAN+rVV10 single point, 2 runs (16 atoms): 15 s (96 k-points) and 18 s (128 k-points) on 16 vCPUs (AMD EPYC).", "r²SCAN+rVV10 relaxation (16 atoms, 48 k-points, 4 steps): 14 s on 16 vCPUs (AMD EPYC).", "r²SCAN+rVV10 single point with band energies (16 atoms, 54 k-points, bands at 90 k-points): 41 s on 16 vCPUs (AMD EPYC).", "r²SCAN+rVV10 single point with band energies (16 atoms, 54 k-points, bands at 4 k-points): 36 s on 4 vCPUs (AMD EPYC).", "Together these used 29 vCPU-minutes."]}}